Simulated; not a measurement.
{"formula": "Sr2Pt4Ge3Si", "space_group": "P-4m2", "property": "relaxed structure and formation energy", "method": {"name": "r²SCAN", "program": "our DFT code", "known_error": "On alloys and other crystals with few anions or none in our tests, it missed measured formation enthalpies by 0.05 eV per atom and volumes by 1.5% on average. Its competing phases and elements may have used any of our builds. Put on one zero, their energies agreed within 0.13 meV per atom in nine of ten, but about one magnetic run in fifty ended in another state."}, "notes": ["A learned potential took the relaxation's first steps, and DFT finished it. No distortion of lower symmetry was looked for, except any that an order of spins or orbitals brings, so the crystal may be unstable against one.", "The values with spin–orbit coupling rest on a further run, with no atom moved. All the others leave it out. In our tests on six compounds, our DFT code and VASP differed by 0.01 eV per atom on average in the coupling's effect on the formation energy.", "The hull is built from a list of measured and predicted phases of these elements, in the same method. Most of those were relaxed by a learned potential and then loosely by DFT, which in a few left the potential's cell as it was.", "In our tests the cohesive energies of 22 transition metals missed by 0.4 eV per atom on average, and a compound carries its elements' errors in proportion.", "The states at the Fermi level are averaged over about 0.1 eV.", "A label such as Pt1 counts that element's sites, in the structure's order.", "The formation energy is relative to fcc Sr (ferromagnetic in r²SCAN, unlike the real metal; the moments lower that metal by about 8 meV per Sr atom), fcc Pt, diamond Ge and diamond Si.", "Our list of phases has no other structure of this formula, so none was compared."], "values": {"formation_energy_eV_per_atom": -0.874, "energy_above_hull_meV_per_atom": 21, "cohesive_energy_eV_per_atom": 5.14, "band_gap_eV": 0.0, "states_at_fermi_level_per_eV_per_atom": 0.41, "unenhanced_sommerfeld_coefficient_mJ_per_K2_per_mol_of_atoms": 0.96, "density_g_per_cm3": 10.3, "volume_Å3_per_atom": 19.36, "magnetic_order": "none", "formation_energy_with_spin_orbit_eV_per_atom": -0.854, "band_gap_with_spin_orbit_eV": 0.0, "states_at_fermi_level_with_spin_orbit_per_eV_per_atom": 0.42, "dimensions_of_bonding": 3, "is_polar": false, "nearest_neighbours_Å": {"Pt–Ge": 2.49, "Pt–Si": 2.49, "Sr–Ge": 3.31}, "neighbours": {"Sr": "6 Ge (2 at 3.31 and 4 at 3.35 Å), 2 Si at 3.31 Å and 8 Pt (4 at 3.36 and 4 at 3.38 Å) [1 more Ge at 3.86 Å]", "Pt1 and Pt2": "4 Ge at 2.54 Å, 4 Pt at 3.10 Å and 4 Sr at 3.38 Å", "Pt3": "3 Ge (2 at 2.49 and 1 at 2.56 Å), 2 Si at 2.49 Å and 4 Sr at 3.36 Å", "Ge1": "4 Pt at 2.49 Å, 4 Si at 3.10 Å and 4 Sr at 3.31 Å", "Ge2": "5 Pt (4 at 2.54 and 1 at 2.56 Å) and 4 Sr at 3.35 Å [1 more Sr at 3.86 Å]", "Si": "4 Pt at 2.49 Å, 4 Ge at 3.10 Å and 4 Sr at 3.31 Å"}, "lowest_mixture_of_other_formulas": [{"formula": "SrPt2Ge2", "space_group": "P2_1/c", "share_of_atoms": 0.75, "formation_energy_eV_per_atom": -0.858, "structure_is_by_analogy": true}, {"formula": "SrPt2Si2", "space_group": "C2/c", "share_of_atoms": 0.25, "formation_energy_eV_per_atom": -1.004, "structure_is_from": "our own calculations"}], "energy_above_that_mixture_meV_per_atom": 21}, "structure": {"cell": {"a": 4.382, "c": 10.086}, "sites": [["Sr", "2g", 0, 0.5, 0.2546], ["Pt", "1a", 0, 0, 0], ["Pt", "1b", 0.5, 0.5, 0], ["Pt", "2g", 0, 0.5, 0.6176], ["Ge", "1c", 0.5, 0.5, 0.5], ["Ge", "2g", 0, 0.5, 0.8716], ["Si", "1d", 0, 0, 0.5]], "relaxed_in": "r²SCAN", "before_relaxation": {"source": "a calculated one from the Alexandria database", "space_group": "P-4m2", "cell": {"a": 4.406, "c": 10.22}, "sites": [["Sr", "2g", 0, 0.5, 0.2549], ["Pt", "1a", 0, 0, 0], ["Pt", "1b", 0.5, 0.5, 0], ["Pt", "2g", 0, 0.5, 0.6183], ["Ge", "1c", 0.5, 0.5, 0.5], ["Ge", "2g", 0, 0.5, 0.8714], ["Si", "1d", 0, 0, 0.5]]}}, "notes_on_the_results": {"notes": ["No lower state came from starting with parallel or opposed spins."]}, "run_times": {"relaxation_and_ground_state": ["The learned potential PET-MAD, first guess at the structure, which DFT may not use (10 atoms): 17 s on 4 vCPUs (Intel Xeon).", "Our DFT code, r²SCAN single point, 9 runs (10 atoms): from 8 s (196 k-points, light settings) to 30 s (486 k-points) on 4 vCPUs (AMD EPYC), summing to 3.0 min.", "Our DFT code, r²SCAN single point, 3 runs (20 atoms, spin-polarised, light settings): from 19 s (98 k-points) to 42 s (128 k-points) on 16 vCPUs (AMD EPYC), summing to 81 s.", "Our DFT code, r²SCAN relaxation (10 atoms, 196 k-points, 5 steps): 31 s on 4 vCPUs (AMD EPYC).", "Our DFT code, r²SCAN single point with band energies (10 atoms, 256 k-points, bands at 126 k-points): 16 s on 16 vCPUs (AMD EPYC).", "Our DFT code, r²SCAN single point with density of states (10 atoms, 147 k-points, 1,176-point k-mesh for the density of states): 17 s on 16 vCPUs (AMD EPYC).", "Our DFT code, r²SCAN+SOC single point with density of states (10 atoms, 147 k-points, 1,176-point k-mesh for the density of states): 40 s on 16 vCPUs (AMD EPYC).", "Together these used 56 vCPU-minutes."]}}